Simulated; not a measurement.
{"formula": "DyAgSi", "space_group": "P-62m", "property": "electron–phonon coupling and superconductivity", "method": {"name": "An attempt at harmonic phonons and their coupling to the electrons by linear response in r²SCAN, without spin–orbit coupling, and then at the isotropic Eliashberg equations, with an assumed μ* of 0.13, the conventional value (arXiv:cond-mat/9604124), which we take at the phonons' root mean square energy", "program": "our DFT code"}, "notes": ["Our DFT code relaxed the crystal again in r²SCAN, where its volume is the same. Linear response gave its harmonic phonons and their coupling to the electrons, on a mesh that stands for a supercell 13 Å wide. The electrons' smearing of 0.4 eV, with which the phonons were calculated, can hide a weak charge-density wave. For the sums over the Fermi surface, the phonons and their coupling were interpolated onto a much denser mesh.", "With an eighth of the points on the mesh for the Fermi surface, λ comes out within 1%. The full mesh's density of states is within 3% of the converged one. The phonons' own mesh wasn't refined. At q = (0, 0, 0.5) and q = (0.5, 0, 0.5) in the reciprocal axes of the cell that is given, where a distortion would double the primitive cell, the phonons are merely interpolated, so an instability there could be missed.", "The 4f moments of Dy, which would break the pairs and could remove any transition, are left out.", "The remaining notes are on the crystal's structure and ground state.", "Dy is calculated as trivalent, with its 4f electrons held in the core, so their moment and levels are left out. Its PAW file is pslibrary's, regenerated with an added f projector that was set by agreement with VASP."], "caution": "Some of these results are doubtful; see the notes after them.", "values": {"electron_phonon_coupling_lambda": null, "superconducting_temperature_without_4f_moments_K": null}, "structure": {"cell": {"a": 7.018, "c": 4.181}, "sites": [["Dy", "3f", 0.4178, 0, 0], ["Ag", "3g", 0.7498, 0, 0.5], ["Si", "1a", 0, 0, 0], ["Si", "2d", "1/3", "2/3", 0.5]], "relaxed_in": "r²SCAN", "starting_structure": "a calculated one from the Materials Project"}, "ground_state": {"method": "r²SCAN", "program": "our DFT code", "energy_above_hull_meV_per_atom": 0, "magnetic_order_without_4f_moments": "none"}, "notes_on_the_results": {"notes": ["No value is given. It is a semimetal or a poor metal, with a plasma energy of 1.4 eV in r²SCAN, whose few carriers depend too much on the functional and the mesh.", "The run's numbers follow all the same. They may be far off.", "Coupling: λ = 0.14, with 0.13 states per eV per atom at r²SCAN's Fermi level. The phonons that couple have a logarithmic mean of 15.2 meV and a root mean square of 21.3 meV, so λ⟨ω²⟩ = 61 meV². That product goes inversely as the mass of the atoms that move, so it weighs light atoms most, and compares the strength of scattering only between crystals of like masses. The highest phonon is 38.7 meV.", "Phonons under 13.3 meV give half of λ. By wavevector, the 10% of the zone that couples most strongly gives half. The three lowest of the 27 branches give 18%. By the atoms that move, Dy gives 0.05, Ag gives 0.04 and Si gives 0.05.", "Transition: the isotropic Eliashberg equations give none down to 0.1 K with an assumed repulsion of μ* = 0.13, or even 0.10.", "The coupling makes the electrons 1 + λ = 1.14 times as heavy, and with that their heat capacity over the temperature is γ = 1.06 mJ/(mol K²) per formula unit. The bands alone give a plasma energy of E = 1.4 eV and a Fermi speed of v = 0.34 × 10⁶ m/s, in the mean over directions. With no isotropic transition, no gap, penetration depth or coherence length is given.", "The remaining notes are on the crystal's structure and ground state.", "Learned potentials relaxed some other structures of this formula and put them higher, and DFT didn't calculate them, so one may still be lower."], "on_the_method": {"known_error": "In our tests on 39 superconductors it gave 0.3 to 5.5 times the measured transition temperature, and typically 1.3 times, on 20 its λ was typically 1.5 times the value inferred from experiment, and a few metals that hardly superconduct, or don't, got transitions of up to 12 K, but no crystal in those tests has 4f moments. Those runs had passed the checks that this one failed."}}, "run_times": {"this_property": ["Our DFT code, r²SCAN single point, 2 runs (9 atoms): 8 s (96 k-points) and 20 s (588 k-points) on 4 vCPUs (Intel Xeon).", "Our DFT code, r²SCAN relaxation (9 atoms, 243 k-points, 2 steps): 15 s on 4 vCPUs (Intel Xeon).", "Our DFT code, r²SCAN DFPT electron–phonon coupling with its ground state, Boltzmann resistivity and Eliashberg equations (9 atoms, 324 k-points, 12-point q-mesh, 6,144-point fine k- and q-mesh): 23 min on 60 vCPUs (Intel Xeon).", "Together these used 23 vCPU-hours."]}}